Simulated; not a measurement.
{"formula": "Mg4PdSn3", "space_group": "P4/mmm", "property": "relaxed structure and formation energy", "method": {"name": "r²SCAN", "program": "dft", "known_error": "On alloys and other crystals with few anions or none in our tests, it missed measured formation enthalpies by 0.05 eV per atom and volumes by 1.5% on average. Its competing phases and elements may have used any of our builds. Put on one zero, their energies agreed within 0.13 meV per atom in nine of ten, but about one magnetic run in fifty ended in another state."}, "notes": ["The values with spin–orbit coupling rest on a further run, with no atom moved. All the others leave it out.", "The hull is built from a list of measured and predicted phases of these elements, in the same method. Most of those were relaxed by a learned potential and then loosely by DFT, which in a few left the potential's cell as it was.", "In our tests the cohesive energies of 22 transition metals missed by 0.4 eV per atom on average, and a compound carries its elements' errors in proportion.", "The states at the Fermi level are averaged over about 0.1 eV.", "A label such as Mg1 counts that element's sites, in the structure's order.", "The formation energy is relative to hcp Mg, fcc Pd (ferromagnetic in r²SCAN, unlike the real metal; the moments lower that metal by about 10 meV per Pd atom) and grey Sn.", "Our list of phases has no other structure of this formula, so none was compared.", "r²SCAN puts grey tin, the reference for Sn, about 0.1 eV per atom too far below white tin, the metal (against the real difference in Mehl et al., arXiv:2010.07168). So a metal's formation energy can be about 0.1 eV too high for each Sn atom, as our fit to measured intermetallics also finds, with a wide scatter. That changes its energy above the hull only where elemental Sn is a competing phase."], "caution": "Some of these results are doubtful; see the notes after them.", "structure": {"cell": {"a": 3.274, "c": 15.95}, "sites": [["Mg", "2g", 0, 0, 0.0941], ["Mg", "2g", 0, 0, 0.3647], ["Pd", "1c", 0.5, 0.5, 0], ["Sn", "1d", 0.5, 0.5, 0.5], ["Sn", "2h", 0.5, 0.5, 0.2303]], "relaxed_in": "r²SCAN", "before_relaxation": {"source": "a calculated one from the Alexandria database", "space_group": "P4/mmm", "cell": {"a": 3.684, "c": 12.847}, "sites": [["Mg", "2g", 0, 0, 0.1061], ["Mg", "2g", 0, 0, 0.3652], ["Pd", "1c", 0.5, 0.5, 0], ["Sn", "1d", 0.5, 0.5, 0.5], ["Sn", "2h", 0.5, 0.5, 0.2312]]}}, "values": {"formation_energy_eV_per_atom": -0.239, "energy_above_hull_meV_per_atom": 113, "cohesive_energy_eV_per_atom": 2.83, "band_gap_eV": 0.0, "states_at_fermi_level_per_eV_per_atom": 0.32, "unenhanced_sommerfeld_coefficient_mJ_per_K2_per_mol_of_atoms": 0.76, "density_g_per_cm3": 5.44, "volume_Å3_per_atom": 21.38, "magnetic_order": "none", "formation_energy_with_spin_orbit_eV_per_atom": -0.237, "band_gap_with_spin_orbit_eV": 0.0, "states_at_fermi_level_with_spin_orbit_per_eV_per_atom": 0.32, "dimensions_of_bonding": 3, "is_polar": false, "nearest_neighbours_Å": {"Mg–Pd": 2.76, "Mg–Sn": 3.15}, "neighbours": {"Mg1": "4 Pd at 2.76 Å, 5 Mg (1 at 3.00 and 4 at 3.27 Å) and 4 Sn at 3.18 Å", "Mg2": "8 Sn (4 at 3.15 and 4 at 3.17 Å) and 4 Mg at 3.27 Å", "Pd": "8 Mg at 2.76 Å [cube]", "Sn1": "8 Mg at 3.17 Å and 4 Sn at 3.27 Å [cuboctahedron]", "Sn2": "8 Mg (4 at 3.15 and 4 at 3.18 Å) and 4 Sn at 3.27 Å"}, "shortest_distances_of_other_pairs_Å": {"Pd–Pd": 3.27, "Pd–Sn": 3.67}, "lowest_mixture_of_other_formulas": [{"formula": "Mg2Sn", "space_group": "Fm-3m", "share_of_atoms": 0.562, "formation_energy_eV_per_atom": -0.26, "structure_is_from": "the Materials Project"}, {"formula": "MgPdSn", "space_group": "F-43m", "share_of_atoms": 0.375, "formation_energy_eV_per_atom": -0.55, "structure_is_from": "OQMD"}, {"formula": "Sn", "share_of_atoms": 0.062}], "energy_above_that_mixture_meV_per_atom": 113}, "notes_on_the_results": {"notes": ["DFT reaches this structure both by itself and after a learned potential has taken the relaxation's first steps. No distortion of lower symmetry was looked for, except any that an order of spins or orbitals brings, so the crystal may be unstable against one.", "The crystal's relaxation moved far from the starting structure.", "No moments survive from a start with parallel spins."]}, "run_times": {"relaxation_and_ground_state": ["The learned potential PET-MAD, first guess at the structure, which DFT may not use (8 atoms): 12 s on 4 vCPUs (AMD EPYC).", "r²SCAN single point, 5 runs (8 atoms): from 11 s (50 k-points, spin-polarised) to 20 s (256 k-points, spin-polarised, light settings) on 4 vCPUs (Intel Xeon), summing to 69 s.", "r²SCAN relaxation, 4 runs (8 atoms): from 13 s (100 k-points, 4 steps) to 47 s (196 k-points, 18 steps) on 4 vCPUs (Intel Xeon), summing to 2.1 min.", "r²SCAN single point with band energies (8 atoms, 288 k-points, bands at 141 k-points): 9 s on 16 vCPUs (Intel Xeon).", "r²SCAN single point with density of states (8 atoms, 100 k-points, 800-point k-mesh for the density of states): 25 s on 4 vCPUs (Intel Xeon).", "r²SCAN+SOC single point with density of states (8 atoms, 100 k-points, 800-point k-mesh for the density of states): 10 s on 16 vCPUs (AMD EPYC).", "Together these used 21 vCPU-minutes."]}}